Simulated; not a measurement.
{"material": "amorphous Hf₀.₇Sn₀.₃O₁.₇₁N₀.₁₉ on 4H-SiC", "family": "amorphous insulators on GaN and silicon carbide", "design": {"channel": "4H-SiC", "host": "Hf", "guest": "Sn", "share": 0.3, "nitrogen": 0.1}, "what": "one periodic stack of partly crystallised Hf₀.₇Sn₀.₃O₁.₇₁N₀.₁₉ and 4H-SiC(0001), with two interfaces", "formula": "Hf23Sn10C120H24N8O66Si120", "method": "Quenched from the melt with the learned potential PET-MAD, and partly relaxed in r²SCAN with the channel's inner planes held. The barriers use this stack's line-up, HSE06 edges for the channel, and dielectric-dependent PBE0 edges for the vibrating glass. The channel is two mirrored halves, whose backs are capped with hydrogen and face each other across a gap.", "check_against_measurements": {"summary": "Barriers for holes were compared with 18 photoemission values from three groups, mostly of simple oxides on GaN. A change of insulator within one group's values was 0.63 eV off, against 1.03 eV for predicting no change, but among the metal oxides alone it was hardly better than predicting no change. Barriers for electrons failed the same check (1.6 eV off, no better than no change), and oxynitrides, the interface's own dipole and the other properties are unchecked.", "properties": {"barrier for holes": {"bar": "missed, with an error in a change of 0.63 eV, where 0.5 was allowed and predicting no change gives 1.03", "least_change_taken_as_resolved": "0.65 eV"}}, "failed": {"barrier for electrons": "an error in a change of 1.63 eV, against a bar of 0.50 and 1.60 for predicting no change"}}, "known_limit": "Against 12 measured cases on GaN and SiC, ten of this method's conduction edges were within about 0.8 eV, as often high as low. MgO's was about 3 eV too low, and that of an oxide of Al and Ti 1.5 eV too high. So a change in the barrier for electrons between insulators was no better than predicting none.", "caveats": ["By our own rule, a cell is partly crystallised if its cations' strongest Bragg peak is over half a perfect crystal's. Glassy ones have 0.15 to 0.4 of it, and some lie between.", "The hybrid's gaps of these glasses can miss those of real films by about 2 eV either way. Silica's is 9.9 eV against a measured 8.9 (Afanas'ev and Stesmans, 2000), and MgO's barriers on GaN are 2.3 eV for holes and 0.1 for electrons, against a measured 1.2 and 2.8 (Supardan and colleagues, 2019)."], "against_photoemission": "This very pair wasn't compared. In the check's HfO₂ on 4H-SiC, the insulator's conduction edge over the channel's valence edge is 0.23 eV above one group's measured value, and the barrier for holes is 0.57 eV above one group's measured value. Nitrogen moves the valence edge, and this design may miss by another amount.", "quench_ps": 13.8, "partly_crystallised": true, "strongest_bragg_peak_of_the_cations": 0.632, "barriers_ev": {"electrons": -0.042, "holes": 1.295}, "r2scan_gap_at_one_k_point_ev": 0.001, "largest_force_left_ev_angstrom": 0.142, "structure_from_learned_potential": {"lattice_angstrom": [[9.228, 5.328, 0.0], [-9.228, 5.328, 0.0], [0.0, 0.0, 43.667]], "sites_fractional": [["Si", 0.0001, 0.5021, 0.6265], ["Si", 0.1683, 0.834, 0.6271], ["Si", 0.0007, 0.9996, 0.6287], ["Si", 0.1692, 0.3393, 0.6298], ["Si", 0.3344, 0.6674, 0.6284], ["Si", 0.3367, 0.1672, 0.6291], ["Si", 0.5019, 0.5012, 0.627], ["Si", 0.6653, 0.8316, 0.6268], ["Si", 0.5025, 0.0037, 0.629], ["Si", 0.6689, 0.3351, 0.6294], ["Si", 0.8355, 0.6689, 0.6282], ["Si", 0.8325, 0.1659, 0.6286], ["C", 0.1688, 0.6677, 0.6128], ["C", 0.336, 0.0015, 0.6134], ["C", 0.1686, 0.1692, 0.6153], ["C", 0.3352, 0.5018, 0.613], ["C", 0.5002, 0.8358, 0.6136], ["C", 0.5018, 0.3334, 0.6138], ["C", 0.6691, 0.668, 0.6129], ["C", 0.8339, 0.9997, 0.6136], ["C", 0.6677, 0.1688, 0.6137], ["C", 0.832, 0.5015, 0.613], ["C", 0.001, 0.8342, 0.613], ["C", 0.9999, 0.3328, 0.6139], ["Si", 0.1673, 0.6669, 0.57], ["Si", 0.3341, 0.0005, 0.5704], ["Si", 0.1672, 0.1674, 0.5711], ["Si", 0.3332, 0.5001, 0.5703], ["Si", 0.4997, 0.8339, 0.5703], ["Si", 0.5003, 0.3329, 0.5705], ["Si", 0.6673, 0.6669, 0.5699], ["Si", 0.8336, 0.0, 0.5703], ["Si", 0.6667, 0.1672, 0.5705], ["Si", 0.8325, 0.5001, 0.5702], ["Si", 0.9998, 0.8333, 0.5701], ["Si", 0.9999, 0.3328, 0.5706], ["C", 0.1667, 0.5, 0.5556], ["C", 0.3333, 0.8333, 0.5556], ["C", 0.1667, 1.0, 0.5556], ["C", 0.3333, 0.3333, 0.5556], ["C", 0.5, 0.6667, 0.5556], ["C", 0.5, 0.1667, 0.5556], ["C", 0.6667, 0.5, 0.5556], ["C", 0.8333, 0.8333, 0.5556], ["C", 0.6667, 1.0, 0.5556], ["C", 0.8333, 0.3333, 0.5556], ["C", 0.0, 0.6667, 0.5556], ["C", 0.0, 0.1667, 0.5556], ["Si", 0.1667, 0.5, 0.5122], ["Si", 0.3333, 0.8333, 0.5122], ["Si", 0.1667, 1.0, 0.5122], ["Si", 0.3333, 0.3333, 0.5122], ["Si", 0.5, 0.6667, 0.5122], ["Si", 0.5, 0.1667, 0.5122], ["Si", 0.6667, 0.5, 0.5122], ["Si", 0.8333, 0.8333, 0.5122], ["Si", 0.6667, 1.0, 0.5122], ["Si", 0.8333, 0.3333, 0.5122], ["Si", 0.0, 0.6667, 0.5122], ["Si", 0.0, 0.1667, 0.5122], ["C", 0.1667, 0.6667, 0.4978], ["C", 0.3333, 0.0, 0.4978], ["C", 0.1667, 0.1667, 0.4978], ["C", 0.3333, 0.5, 0.4978], ["C", 0.5, 0.8333, 0.4978], ["C", 0.5, 0.3333, 0.4978], ["C", 0.6667, 0.6667, 0.4978], ["C", 0.8333, 0.0, 0.4978], ["C", 0.6667, 0.1667, 0.4978], ["C", 0.8333, 0.5, 0.4978], ["C", 0.0, 0.8333, 0.4978], ["C", 0.0, 0.3333, 0.4978], ["Si", 0.1667, 0.6667, 0.4546], ["Si", 0.3333, 0.0, 0.4546], ["Si", 0.1667, 0.1667, 0.4546], ["Si", 0.3333, 0.5, 0.4546], ["Si", 0.5, 0.8333, 0.4546], ["Si", 0.5, 0.3333, 0.4546], ["Si", 0.6667, 0.6667, 0.4546], ["Si", 0.8333, 0.0, 0.4546], ["Si", 0.6667, 0.1667, 0.4546], ["Si", 0.8333, 0.5, 0.4546], ["Si", 0.0, 0.8333, 0.4546], ["Si", 0.0, 0.3333, 0.4546], ["C", 1.0, 0.5, 0.4403], ["C", 0.1667, 0.8333, 0.4403], ["C", 0.0, 0.0, 0.4403], ["C", 0.1667, 0.3333, 0.4403], ["C", 0.3333, 0.6667, 0.4403], ["C", 0.3333, 0.1667, 0.4403], ["C", 0.5, 0.5, 0.4403], ["C", 0.6667, 0.8333, 0.4403], ["C", 0.5, 1.0, 0.4403], ["C", 0.6667, 0.3333, 0.4403], ["C", 0.8333, 0.6667, 0.4403], ["C", 0.8333, 0.1667, 0.4403], ["Si", 1.0, 0.5, 0.3969], ["Si", 0.1667, 0.8333, 0.3969], ["Si", 0.0, 0.0, 0.3969], ["Si", 0.1667, 0.3333, 0.3969], ["Si", 0.3333, 0.6667, 0.3969], ["Si", 0.3333, 0.1667, 0.3969], ["Si", 0.5, 0.5, 0.3969], ["Si", 0.6667, 0.8333, 0.3969], ["Si", 0.5, 1.0, 0.3969], ["Si", 0.6667, 0.3333, 0.3969], ["Si", 0.8333, 0.6667, 0.3969], ["Si", 0.8333, 0.1667, 0.3969], ["C", 0.1667, 0.6667, 0.3825], ["C", 0.3333, 0.0, 0.3825], ["C", 0.1667, 0.1667, 0.3825], ["C", 0.3333, 0.5, 0.3825], ["C", 0.5, 0.8333, 0.3825], ["C", 0.5, 0.3333, 0.3825], ["C", 0.6667, 0.6667, 0.3825], ["C", 0.8333, 0.0, 0.3825], ["C", 0.6667, 0.1667, 0.3825], ["C", 0.8333, 0.5, 0.3825], ["C", 0.0, 0.8333, 0.3825], ["C", 0.0, 0.3333, 0.3825], ["H", 0.1667, 0.6667, 0.358], ["H", 0.3333, 0.0, 0.358], ["H", 0.1667, 0.1667, 0.358], ["H", 0.3333, 0.5, 0.358], ["H", 0.5, 0.8333, 0.358], ["H", 0.5, 0.3333, 0.358], ["H", 0.6667, 0.6667, 0.358], ["H", 0.8333, 0.0, 0.358], ["H", 0.6667, 0.1667, 0.358], ["H", 0.8333, 0.5, 0.358], ["H", 0.0, 0.8333, 0.358], ["H", 0.0, 0.3333, 0.358], ["Si", 0.0059, 0.5015, 0.9989], ["Si", 0.1642, 0.836, 0.0013], ["Si", 0.0013, 0.0035, 0.0002], ["Si", 0.1684, 0.3315, 0.0012], ["Si", 0.3335, 0.6676, 0.9996], ["Si", 0.3341, 0.1692, 0.0004], ["Si", 0.5005, 0.501, 0.9996], ["Si", 0.6671, 0.8314, 0.9967], ["Si", 0.499, 0.0055, 0.9974], ["Si", 0.6689, 0.3407, 0.9997], ["Si", 0.8366, 0.6712, 0.9987], ["Si", 0.8303, 0.1665, 0.9987], ["C", 0.1685, 0.6694, 0.0145], ["C", 0.3339, 0.0015, 0.0144], ["C", 0.1678, 0.1666, 0.0155], ["C", 0.3345, 0.5024, 0.0146], ["C", 0.5015, 0.8371, 0.0123], ["C", 0.5006, 0.3359, 0.0149], ["C", 0.6682, 0.6682, 0.0138], ["C", 0.8314, 0.0005, 0.0132], ["C", 0.6655, 0.1691, 0.0137], ["C", 0.8386, 0.5051, 0.0137], ["C", 0.9989, 0.8355, 0.0151], ["C", 0.9989, 0.331, 0.0143], ["Si", 0.1669, 0.6669, 0.0575], ["Si", 0.3341, 0.0003, 0.0574], ["Si", 0.1668, 0.1664, 0.0579], ["Si", 0.3339, 0.5008, 0.0575], ["Si", 0.5006, 0.8345, 0.0564], ["Si", 0.5003, 0.334, 0.0575], ["Si", 0.6671, 0.6672, 0.0569], ["Si", 0.8325, 1.0, 0.0568], ["Si", 0.6662, 0.1667, 0.0569], ["Si", 0.8344, 0.5011, 0.0569], ["Si", 0.9993, 0.8333, 0.0577], ["Si", 0.9991, 0.3324, 0.0573], ["C", 0.1667, 0.5, 0.072], ["C", 0.3333, 0.8333, 0.072], ["C", 0.1667, 1.0, 0.072], ["C", 0.3333, 0.3333, 0.072], ["C", 0.5, 0.6667, 0.072], ["C", 0.5, 0.1667, 0.072], ["C", 0.6667, 0.5, 0.072], ["C", 0.8333, 0.8333, 0.072], ["C", 0.6667, 1.0, 0.072], ["C", 0.8333, 0.3333, 0.072], ["C", 0.0, 0.6667, 0.072], ["C", 0.0, 0.1667, 0.072], ["Si", 0.1667, 0.5, 0.1153], ["Si", 0.3333, 0.8333, 0.1153], ["Si", 0.1667, 1.0, 0.1153], ["Si", 0.3333, 0.3333, 0.1153], ["Si", 0.5, 0.6667, 0.1153], ["Si", 0.5, 0.1667, 0.1153], ["Si", 0.6667, 0.5, 0.1153], ["Si", 0.8333, 0.8333, 0.1153], ["Si", 0.6667, 1.0, 0.1153], ["Si", 0.8333, 0.3333, 0.1153], ["Si", 0.0, 0.6667, 0.1153], ["Si", 0.0, 0.1667, 0.1153], ["C", 0.1667, 0.6667, 0.1298], ["C", 0.3333, 0.0, 0.1298], ["C", 0.1667, 0.1667, 0.1298], ["C", 0.3333, 0.5, 0.1298], ["C", 0.5, 0.8333, 0.1298], ["C", 0.5, 0.3333, 0.1298], ["C", 0.6667, 0.6667, 0.1298], ["C", 0.8333, 0.0, 0.1298], ["C", 0.6667, 0.1667, 0.1298], ["C", 0.8333, 0.5, 0.1298], ["C", 0.0, 0.8333, 0.1298], ["C", 0.0, 0.3333, 0.1298], ["Si", 0.1667, 0.6667, 0.173], ["Si", 0.3333, 0.0, 0.173], ["Si", 0.1667, 0.1667, 0.173], ["Si", 0.3333, 0.5, 0.173], ["Si", 0.5, 0.8333, 0.173], ["Si", 0.5, 0.3333, 0.173], ["Si", 0.6667, 0.6667, 0.173], ["Si", 0.8333, 0.0, 0.173], ["Si", 0.6667, 0.1667, 0.173], ["Si", 0.8333, 0.5, 0.173], ["Si", 0.0, 0.8333, 0.173], ["Si", 0.0, 0.3333, 0.173], ["C", 1.0, 0.5, 0.1873], ["C", 0.1667, 0.8333, 0.1873], ["C", 0.0, 0.0, 0.1873], ["C", 0.1667, 0.3333, 0.1873], ["C", 0.3333, 0.6667, 0.1873], ["C", 0.3333, 0.1667, 0.1873], ["C", 0.5, 0.5, 0.1873], ["C", 0.6667, 0.8333, 0.1873], ["C", 0.5, 1.0, 0.1873], ["C", 0.6667, 0.3333, 0.1873], ["C", 0.8333, 0.6667, 0.1873], ["C", 0.8333, 0.1667, 0.1873], ["Si", 1.0, 0.5, 0.2306], ["Si", 0.1667, 0.8333, 0.2306], ["Si", 0.0, 0.0, 0.2306], ["Si", 0.1667, 0.3333, 0.2306], ["Si", 0.3333, 0.6667, 0.2306], ["Si", 0.3333, 0.1667, 0.2306], ["Si", 0.5, 0.5, 0.2306], ["Si", 0.6667, 0.8333, 0.2306], ["Si", 0.5, 1.0, 0.2306], ["Si", 0.6667, 0.3333, 0.2306], ["Si", 0.8333, 0.6667, 0.2306], ["Si", 0.8333, 0.1667, 0.2306], ["C", 0.1667, 0.6667, 0.2451], ["C", 0.3333, 0.0, 0.2451], ["C", 0.1667, 0.1667, 0.2451], ["C", 0.3333, 0.5, 0.2451], ["C", 0.5, 0.8333, 0.2451], ["C", 0.5, 0.3333, 0.2451], ["C", 0.6667, 0.6667, 0.2451], ["C", 0.8333, 0.0, 0.2451], ["C", 0.6667, 0.1667, 0.2451], ["C", 0.8333, 0.5, 0.2451], ["C", 0.0, 0.8333, 0.2451], ["C", 0.0, 0.3333, 0.2451], ["H", 0.1667, 0.6667, 0.2696], ["H", 0.3333, 0.0, 0.2696], ["H", 0.1667, 0.1667, 0.2696], ["H", 0.3333, 0.5, 0.2696], ["H", 0.5, 0.8333, 0.2696], ["H", 0.5, 0.3333, 0.2696], ["H", 0.6667, 0.6667, 0.2696], ["H", 0.8333, 0.0, 0.2696], ["H", 0.6667, 0.1667, 0.2696], ["H", 0.8333, 0.5, 0.2696], ["H", 0.0, 0.8333, 0.2696], ["H", 0.0, 0.3333, 0.2696], ["O", 0.526, 0.497, 0.7775], ["O", 0.595, 0.4426, 0.9013], ["O", 0.5391, 0.007, 0.7247], ["Hf", 0.6788, 0.9901, 0.6941], ["O", 0.0766, 0.3193, 0.8405], ["O", 0.8383, 0.6721, 0.6666], ["O", 0.8967, 0.5538, 0.8439], ["O", 0.0086, 0.0065, 0.9634], ["O", 0.7018, 0.5365, 0.7175], ["O", 0.2107, 0.6348, 0.9065], ["O", 0.9115, 0.037, 0.8444], ["Hf", 0.4377, 0.1191, 0.7021], ["O", 0.9313, 0.1524, 0.7808], ["N", 0.2862, 0.705, 0.7347], ["Sn", 0.2171, 0.0157, 0.8719], ["O", 0.8438, 0.7594, 0.9034], ["Hf", 0.8399, 0.9499, 0.7579], ["Hf", 0.4148, 0.3747, 0.8736], ["O", 0.3527, 0.162, 0.6662], ["O", 0.9925, 0.6852, 0.7161], ["O", 0.7867, 0.3495, 0.7343], ["O", 0.9914, 0.9316, 0.7319], ["Hf", 0.1767, 0.4586, 0.9339], ["O", 0.3204, 0.6616, 0.9617], ["Sn", 0.6164, 0.6407, 0.6966], ["Sn", 0.1614, 0.9604, 0.7631], ["N", 0.9898, 0.9391, 0.7917], ["O", 0.0709, 0.8312, 0.8481], ["O", 0.4606, 0.2767, 0.732], ["Hf", 0.0676, 0.6658, 0.8756], ["N", 0.0257, 0.4951, 0.9606], ["O", 0.4659, 0.864, 0.9049], ["Hf", 0.4236, 0.1709, 0.8111], ["O", 0.8945, 0.5119, 0.9009], ["O", 0.366, 0.19, 0.8972], ["Sn", 0.5547, 0.667, 0.8081], ["O", 0.3741, 0.9888, 0.7794], ["O", 0.6076, 0.2691, 0.7902], ["Hf", 0.6692, 0.4238, 0.7591], ["O", 0.6778, 0.2326, 0.9073], ["Hf", 0.6589, 0.638, 0.9327], ["O", 0.7743, 0.2343, 0.8532], ["Sn", 0.8448, 0.3638, 0.937], ["O", 0.2184, 0.6436, 0.85], ["Sn", 0.6507, 0.9766, 0.9336], ["O", 0.402, 0.5318, 0.8424], ["Hf", 0.4402, 0.8558, 0.7607], ["O", 0.8346, 0.0972, 0.727], ["O", 0.1701, 0.8382, 0.664], ["Sn", 0.5985, 0.0224, 0.8288], ["O", 0.0448, 0.4645, 0.7798], ["O", 0.8157, 0.1449, 0.6656], ["Hf", 0.9216, 0.1966, 0.8724], ["O", 0.8422, 0.6889, 0.9609], ["O", 0.6372, 0.8519, 0.778], ["Hf", 0.5023, 0.2137, 0.9338], ["O", 0.1553, 0.3278, 0.7322], ["O", 0.3333, 0.6646, 0.6655], ["O", 0.2305, 0.3632, 0.7922], ["O", 0.4183, 0.5329, 0.7194], ["Hf", 0.2366, 0.5196, 0.699], ["Hf", 0.2983, 0.8166, 0.9343], ["Hf", 0.0866, 0.6312, 0.7496], ["O", 0.3445, 0.1712, 0.9635], ["O", 0.68, 0.3398, 0.6672], ["O", 0.9946, 0.989, 0.666], ["O", 0.9934, 0.5087, 0.663], ["O", 0.1129, 0.7695, 0.7829], ["O", 0.9963, 0.3215, 0.9099], ["Hf", 0.9553, 0.2938, 0.746], ["O", 0.3982, 0.0318, 0.8452], ["Hf", 0.7723, 0.8425, 0.869], ["O", 0.2567, 0.1855, 0.8415], ["Hf", 0.08, 0.1531, 0.8113], ["N", 0.4895, 0.0098, 0.9563], ["O", 0.2444, 0.9803, 0.7194], ["Hf", 0.8488, 0.4862, 0.6951], ["N", 0.74, 0.716, 0.8306], ["O", 0.3756, 0.6775, 0.7942], ["O", 0.8134, 0.1626, 0.9605], ["O", 0.5068, 0.5059, 0.9624], ["Hf", 0.9231, 0.7274, 0.8123], ["Hf", 0.7313, 0.3913, 0.869], ["O", 0.5494, 0.3451, 0.8441], ["O", 0.8363, 0.5867, 0.7778], ["Hf", 0.1935, 0.5043, 0.8139], ["Sn", 0.0428, 0.8671, 0.6925], ["O", 0.5146, 0.0137, 0.667], ["O", 0.176, 0.3638, 0.6664], ["N", 0.6644, 0.8188, 0.9574], ["O", 0.6533, 0.8216, 0.6646], ["O", 0.1571, 0.8412, 0.9637], ["O", 0.2667, 0.167, 0.78], ["O", 0.5091, 0.5034, 0.6639], ["O", 0.6939, 0.8263, 0.7201], ["N", 0.1724, 0.8564, 0.9044], ["Sn", 0.3419, 0.3672, 0.7523], ["Sn", 0.4002, 0.6782, 0.8772], ["O", 0.7742, 0.0131, 0.8963], ["O", 0.5891, 0.6996, 0.8951], ["O", 0.1823, 0.3295, 0.9646], ["O", 0.0325, 0.4655, 0.7159], ["O", 0.0598, 0.0333, 0.8962], ["Hf", 0.0185, 0.8879, 0.9299], ["O", 0.5689, 0.8289, 0.8477], ["O", 0.3229, 0.4686, 0.9], ["N", 0.6708, 0.3521, 0.9611]]}, "structure_after_r2scan": {"lattice_angstrom": [[9.228, 5.328, 0.0], [-9.228, 5.328, 0.0], [0.0, 0.0, 43.667]], "sites_fractional": [["Si", 0.0004, 0.5021, 0.6269], ["Si", 0.1685, 0.8346, 0.6275], ["Si", 0.001, 0.9999, 0.6288], ["Si", 0.1686, 0.3385, 0.6298], ["Si", 0.3344, 0.6672, 0.6288], ["Si", 0.3365, 0.1673, 0.6293], ["Si", 0.5021, 0.5014, 0.6272], ["Si", 0.6658, 0.8316, 0.6272], ["Si", 0.5017, 0.0035, 0.6289], ["Si", 0.6692, 0.3352, 0.6289], ["Si", 0.8362, 0.6688, 0.6281], ["Si", 0.8316, 0.1647, 0.6288], ["C", 0.1682, 0.6671, 0.613], ["C", 0.3347, 0.0005, 0.6134], ["C", 0.1679, 0.1684, 0.6151], ["C", 0.3341, 0.5006, 0.6131], ["C", 0.4996, 0.8348, 0.6139], ["C", 0.5006, 0.3327, 0.6137], ["C", 0.6686, 0.6673, 0.613], ["C", 0.8334, 0.9988, 0.6136], ["C", 0.6666, 0.1677, 0.6135], ["C", 0.8322, 0.5009, 0.6129], ["C", 0.0006, 0.8337, 0.6129], ["C", 0.9984, 0.3315, 0.6139], ["Si", 0.1677, 0.6673, 0.5702], ["Si", 0.3343, 0.0006, 0.5704], ["Si", 0.1675, 0.1677, 0.5711], ["Si", 0.3335, 0.5004, 0.5704], ["Si", 0.4999, 0.834, 0.5705], ["Si", 0.5005, 0.3333, 0.5705], ["Si", 0.6677, 0.6672, 0.5701], ["Si", 0.8339, 0.0003, 0.5704], ["Si", 0.667, 0.1674, 0.5705], ["Si", 0.8331, 0.5004, 0.5701], ["Si", 0.0003, 0.8336, 0.5702], ["Si", 1.0, 0.3329, 0.5706], ["C", 0.1667, 0.5, 0.5556], ["C", 0.3333, 0.8333, 0.5556], ["C", 0.1667, 1.0, 0.5556], ["C", 0.3333, 0.3333, 0.5556], ["C", 0.5, 0.6667, 0.5556], ["C", 0.5, 0.1667, 0.5556], ["C", 0.6667, 0.5, 0.5556], ["C", 0.8333, 0.8333, 0.5556], ["C", 0.6667, 1.0, 0.5556], ["C", 0.8333, 0.3333, 0.5556], ["C", 0.0, 0.6667, 0.5556], ["C", 0.0, 0.1667, 0.5556], ["Si", 0.1667, 0.5, 0.5122], ["Si", 0.3333, 0.8333, 0.5122], ["Si", 0.1667, 1.0, 0.5122], ["Si", 0.3333, 0.3333, 0.5122], ["Si", 0.5, 0.6667, 0.5122], ["Si", 0.5, 0.1667, 0.5122], ["Si", 0.6667, 0.5, 0.5122], ["Si", 0.8333, 0.8333, 0.5122], ["Si", 0.6667, 1.0, 0.5122], ["Si", 0.8333, 0.3333, 0.5122], ["Si", 0.0, 0.6667, 0.5122], ["Si", 0.0, 0.1667, 0.5122], ["C", 0.1667, 0.6667, 0.4978], ["C", 0.3333, 0.0, 0.4978], ["C", 0.1667, 0.1667, 0.4978], ["C", 0.3333, 0.5, 0.4978], ["C", 0.5, 0.8333, 0.4978], ["C", 0.5, 0.3333, 0.4978], ["C", 0.6667, 0.6667, 0.4978], ["C", 0.8333, 0.0, 0.4978], ["C", 0.6667, 0.1667, 0.4978], ["C", 0.8333, 0.5, 0.4978], ["C", 0.0, 0.8333, 0.4978], ["C", 0.0, 0.3333, 0.4978], ["Si", 0.1667, 0.6667, 0.4546], ["Si", 0.3333, 0.0, 0.4546], ["Si", 0.1667, 0.1667, 0.4546], ["Si", 0.3333, 0.5, 0.4546], ["Si", 0.5, 0.8333, 0.4546], ["Si", 0.5, 0.3333, 0.4546], ["Si", 0.6667, 0.6667, 0.4546], ["Si", 0.8333, 0.0, 0.4546], ["Si", 0.6667, 0.1667, 0.4546], ["Si", 0.8333, 0.5, 0.4546], ["Si", 0.0, 0.8333, 0.4546], ["Si", 0.0, 0.3333, 0.4546], ["C", 1.0, 0.5, 0.4403], ["C", 0.1667, 0.8333, 0.4403], ["C", 0.0, 0.0, 0.4403], ["C", 0.1667, 0.3333, 0.4403], ["C", 0.3333, 0.6667, 0.4403], ["C", 0.3333, 0.1667, 0.4403], ["C", 0.5, 0.5, 0.4403], ["C", 0.6667, 0.8333, 0.4403], ["C", 0.5, 1.0, 0.4403], ["C", 0.6667, 0.3333, 0.4403], ["C", 0.8333, 0.6667, 0.4403], ["C", 0.8333, 0.1667, 0.4403], ["Si", 1.0, 0.5, 0.3969], ["Si", 0.1667, 0.8333, 0.3969], ["Si", 0.0, 0.0, 0.3969], ["Si", 0.1667, 0.3333, 0.3969], ["Si", 0.3333, 0.6667, 0.3969], ["Si", 0.3333, 0.1667, 0.3969], ["Si", 0.5, 0.5, 0.3969], ["Si", 0.6667, 0.8333, 0.3969], ["Si", 0.5, 1.0, 0.3969], ["Si", 0.6667, 0.3333, 0.3969], ["Si", 0.8333, 0.6667, 0.3969], ["Si", 0.8333, 0.1667, 0.3969], ["C", 0.1667, 0.6667, 0.3825], ["C", 0.3333, 0.0, 0.3825], ["C", 0.1667, 0.1667, 0.3825], ["C", 0.3333, 0.5, 0.3825], ["C", 0.5, 0.8333, 0.3825], ["C", 0.5, 0.3333, 0.3825], ["C", 0.6667, 0.6667, 0.3825], ["C", 0.8333, 0.0, 0.3825], ["C", 0.6667, 0.1667, 0.3825], ["C", 0.8333, 0.5, 0.3825], ["C", 0.0, 0.8333, 0.3825], ["C", 0.0, 0.3333, 0.3825], ["H", 0.1667, 0.6667, 0.358], ["H", 0.3333, 0.0, 0.358], ["H", 0.1667, 0.1667, 0.358], ["H", 0.3333, 0.5, 0.358], ["H", 0.5, 0.8333, 0.358], ["H", 0.5, 0.3333, 0.358], ["H", 0.6667, 0.6667, 0.358], ["H", 0.8333, 0.0, 0.358], ["H", 0.6667, 0.1667, 0.358], ["H", 0.8333, 0.5, 0.358], ["H", 0.0, 0.8333, 0.358], ["H", 0.0, 0.3333, 0.358], ["Si", 0.0043, 0.4996, 0.9986], ["Si", 0.1627, 0.8332, 0.0015], ["Si", 0.0011, 0.0014, 0.9995], ["Si", 0.1674, 0.3294, 0.0012], ["Si", 0.3315, 0.664, 0.9996], ["Si", 0.3336, 0.1672, 0.0003], ["Si", 0.4982, 0.4977, 0.9998], ["Si", 0.6663, 0.829, 0.9964], ["Si", 0.497, 0.0024, 0.997], ["Si", 0.6669, 0.3382, 0.9993], ["Si", 0.8349, 0.6687, 0.9992], ["Si", 0.8289, 0.1638, 0.9985], ["C", 0.1666, 0.6665, 0.0145], ["C", 0.3318, 0.9986, 0.0143], ["C", 0.1663, 0.1638, 0.0153], ["C", 0.3326, 0.4994, 0.0147], ["C", 0.4994, 0.8337, 0.0121], ["C", 0.4989, 0.3331, 0.015], ["C", 0.6658, 0.6649, 0.0138], ["C", 0.8305, 0.9977, 0.0129], ["C", 0.6637, 0.1662, 0.0134], ["C", 0.8364, 0.5018, 0.0137], ["C", 0.9974, 0.8332, 0.0151], ["C", 0.9972, 0.3279, 0.0141], ["Si", 0.1667, 0.6665, 0.0575], ["Si", 0.3342, 0.0002, 0.0574], ["Si", 0.1669, 0.1663, 0.0578], ["Si", 0.3338, 0.5005, 0.0576], ["Si", 0.5007, 0.8341, 0.0564], ["Si", 0.5003, 0.3337, 0.0576], ["Si", 0.667, 0.6671, 0.057], ["Si", 0.8327, 0.9998, 0.0567], ["Si", 0.666, 0.1665, 0.0568], ["Si", 0.8345, 0.5009, 0.057], ["Si", 0.9994, 0.8334, 0.0577], ["Si", 0.9991, 0.3326, 0.0573], ["C", 0.1667, 0.5, 0.072], ["C", 0.3333, 0.8333, 0.072], ["C", 0.1667, 1.0, 0.072], ["C", 0.3333, 0.3333, 0.072], ["C", 0.5, 0.6667, 0.072], ["C", 0.5, 0.1667, 0.072], ["C", 0.6667, 0.5, 0.072], ["C", 0.8333, 0.8333, 0.072], ["C", 0.6667, 1.0, 0.072], ["C", 0.8333, 0.3333, 0.072], ["C", 0.0, 0.6667, 0.072], ["C", 0.0, 0.1667, 0.072], ["Si", 0.1667, 0.5, 0.1153], ["Si", 0.3333, 0.8333, 0.1153], ["Si", 0.1667, 1.0, 0.1153], ["Si", 0.3333, 0.3333, 0.1153], ["Si", 0.5, 0.6667, 0.1153], ["Si", 0.5, 0.1667, 0.1153], ["Si", 0.6667, 0.5, 0.1153], ["Si", 0.8333, 0.8333, 0.1153], ["Si", 0.6667, 1.0, 0.1153], ["Si", 0.8333, 0.3333, 0.1153], ["Si", 0.0, 0.6667, 0.1153], ["Si", 0.0, 0.1667, 0.1153], ["C", 0.1667, 0.6667, 0.1298], ["C", 0.3333, 0.0, 0.1298], ["C", 0.1667, 0.1667, 0.1298], ["C", 0.3333, 0.5, 0.1298], ["C", 0.5, 0.8333, 0.1298], ["C", 0.5, 0.3333, 0.1298], ["C", 0.6667, 0.6667, 0.1298], ["C", 0.8333, 0.0, 0.1298], ["C", 0.6667, 0.1667, 0.1298], ["C", 0.8333, 0.5, 0.1298], ["C", 0.0, 0.8333, 0.1298], ["C", 0.0, 0.3333, 0.1298], ["Si", 0.1667, 0.6667, 0.173], ["Si", 0.3333, 0.0, 0.173], ["Si", 0.1667, 0.1667, 0.173], ["Si", 0.3333, 0.5, 0.173], ["Si", 0.5, 0.8333, 0.173], ["Si", 0.5, 0.3333, 0.173], ["Si", 0.6667, 0.6667, 0.173], ["Si", 0.8333, 0.0, 0.173], ["Si", 0.6667, 0.1667, 0.173], ["Si", 0.8333, 0.5, 0.173], ["Si", 0.0, 0.8333, 0.173], ["Si", 0.0, 0.3333, 0.173], ["C", 1.0, 0.5, 0.1873], ["C", 0.1667, 0.8333, 0.1873], ["C", 0.0, 0.0, 0.1873], ["C", 0.1667, 0.3333, 0.1873], ["C", 0.3333, 0.6667, 0.1873], ["C", 0.3333, 0.1667, 0.1873], ["C", 0.5, 0.5, 0.1873], ["C", 0.6667, 0.8333, 0.1873], ["C", 0.5, 1.0, 0.1873], ["C", 0.6667, 0.3333, 0.1873], ["C", 0.8333, 0.6667, 0.1873], ["C", 0.8333, 0.1667, 0.1873], ["Si", 1.0, 0.5, 0.2306], ["Si", 0.1667, 0.8333, 0.2306], ["Si", 0.0, 0.0, 0.2306], ["Si", 0.1667, 0.3333, 0.2306], ["Si", 0.3333, 0.6667, 0.2306], ["Si", 0.3333, 0.1667, 0.2306], ["Si", 0.5, 0.5, 0.2306], ["Si", 0.6667, 0.8333, 0.2306], ["Si", 0.5, 1.0, 0.2306], ["Si", 0.6667, 0.3333, 0.2306], ["Si", 0.8333, 0.6667, 0.2306], ["Si", 0.8333, 0.1667, 0.2306], ["C", 0.1667, 0.6667, 0.2451], ["C", 0.3333, 0.0, 0.2451], ["C", 0.1667, 0.1667, 0.2451], ["C", 0.3333, 0.5, 0.2451], ["C", 0.5, 0.8333, 0.2451], ["C", 0.5, 0.3333, 0.2451], ["C", 0.6667, 0.6667, 0.2451], ["C", 0.8333, 0.0, 0.2451], ["C", 0.6667, 0.1667, 0.2451], ["C", 0.8333, 0.5, 0.2451], ["C", 0.0, 0.8333, 0.2451], ["C", 0.0, 0.3333, 0.2451], ["H", 0.1667, 0.6667, 0.2696], ["H", 0.3333, 0.0, 0.2696], ["H", 0.1667, 0.1667, 0.2696], ["H", 0.3333, 0.5, 0.2696], ["H", 0.5, 0.8333, 0.2696], ["H", 0.5, 0.3333, 0.2696], ["H", 0.6667, 0.6667, 0.2696], ["H", 0.8333, 0.0, 0.2696], ["H", 0.6667, 0.1667, 0.2696], ["H", 0.8333, 0.5, 0.2696], ["H", 0.0, 0.8333, 0.2696], ["H", 0.0, 0.3333, 0.2696], ["O", 0.5206, 0.4952, 0.7771], ["O", 0.5805, 0.4243, 0.902], ["O", 0.5267, 0.0015, 0.7247], ["Hf", 0.6696, 0.9872, 0.694], ["O", 0.069, 0.315, 0.8408], ["O", 0.8417, 0.6716, 0.6664], ["O", 0.8907, 0.5416, 0.8436], ["O", 0.0082, 0.9995, 0.9627], ["O", 0.6953, 0.5344, 0.7171], ["O", 0.2055, 0.6268, 0.9065], ["O", 0.9037, 0.0342, 0.844], ["Hf", 0.4248, 0.1103, 0.7027], ["O", 0.9251, 0.1465, 0.7805], ["N", 0.2757, 0.6981, 0.735], ["Sn", 0.2041, 0.0009, 0.8717], ["O", 0.8364, 0.7315, 0.9043], ["Hf", 0.8281, 0.9445, 0.7581], ["Hf", 0.4029, 0.3603, 0.8725], ["O", 0.3497, 0.1607, 0.6662], ["O", 0.9866, 0.6794, 0.7159], ["O", 0.7771, 0.3441, 0.7339], ["O", 0.9717, 0.9172, 0.7311], ["Hf", 0.173, 0.4504, 0.9333], ["O", 0.3155, 0.6537, 0.9617], ["Sn", 0.604, 0.6359, 0.6977], ["Sn", 0.1441, 0.9511, 0.7625], ["N", 0.9783, 0.9309, 0.7917], ["O", 0.0604, 0.817, 0.8481], ["O", 0.4501, 0.2707, 0.732], ["Hf", 0.0614, 0.6537, 0.8756], ["N", 0.0204, 0.489, 0.9601], ["O", 0.4609, 0.8545, 0.905], ["Hf", 0.4116, 0.1553, 0.8099], ["O", 0.8881, 0.4967, 0.9004], ["O", 0.3444, 0.1763, 0.8977], ["Sn", 0.5513, 0.6651, 0.8095], ["O", 0.3642, 0.9779, 0.7795], ["O", 0.5942, 0.2618, 0.7894], ["Hf", 0.659, 0.4174, 0.7586], ["O", 0.6691, 0.2188, 0.9075], ["Hf", 0.6505, 0.6269, 0.9325], ["O", 0.7621, 0.2262, 0.8525], ["Sn", 0.8389, 0.354, 0.9369], ["O", 0.2149, 0.6369, 0.8502], ["Sn", 0.6448, 0.9707, 0.9333], ["O", 0.3973, 0.5226, 0.8427], ["Hf", 0.4324, 0.8473, 0.7606], ["O", 0.8234, 0.0914, 0.727], ["O", 0.1689, 0.8399, 0.6644], ["Sn", 0.5812, 0.0085, 0.8305], ["O", 0.0376, 0.4574, 0.7801], ["O", 0.8106, 0.1411, 0.6656], ["Hf", 0.9107, 0.1913, 0.8716], ["O", 0.8389, 0.6838, 0.9612], ["O", 0.6321, 0.8501, 0.7798], ["Hf", 0.4973, 0.2155, 0.9327], ["O", 0.1467, 0.3222, 0.7325], ["O", 0.3322, 0.6613, 0.666], ["O", 0.225, 0.356, 0.7929], ["O", 0.4071, 0.5249, 0.7193], ["Hf", 0.2265, 0.5134, 0.6989], ["Hf", 0.2939, 0.8085, 0.9345], ["Hf", 0.0761, 0.6236, 0.75], ["O", 0.3446, 0.1688, 0.9635], ["O", 0.6799, 0.3406, 0.6664], ["O", 0.9953, 0.9889, 0.6659], ["O", 0.9943, 0.5077, 0.6634], ["O", 0.1037, 0.7642, 0.7827], ["O", 0.9925, 0.3111, 0.9098], ["Hf", 0.9459, 0.2874, 0.7462], ["O", 0.3865, 0.0199, 0.8456], ["Hf", 0.7894, 0.843, 0.8714], ["O", 0.2448, 0.1726, 0.8417], ["Hf", 0.0702, 0.1454, 0.8114], ["N", 0.4851, 0.003, 0.9561], ["O", 0.2301, 0.9756, 0.7195], ["Hf", 0.8435, 0.4818, 0.6948], ["N", 0.7368, 0.7112, 0.8322], ["O", 0.3695, 0.6687, 0.794], ["O", 0.8103, 0.1573, 0.9603], ["O", 0.5002, 0.4979, 0.9626], ["Hf", 0.9128, 0.7149, 0.8125], ["Hf", 0.7235, 0.3827, 0.8682], ["O", 0.5392, 0.333, 0.8442], ["O", 0.8287, 0.5767, 0.7778], ["Hf", 0.1867, 0.4981, 0.8138], ["Sn", 0.0309, 0.8577, 0.6919], ["O", 0.5103, 0.012, 0.6668], ["O", 0.1714, 0.3589, 0.6664], ["N", 0.6623, 0.814, 0.9569], ["O", 0.6541, 0.8213, 0.665], ["O", 0.153, 0.8325, 0.964], ["O", 0.2558, 0.1568, 0.7797], ["O", 0.5082, 0.5025, 0.6639], ["O", 0.6695, 0.8186, 0.7215], ["N", 0.1648, 0.8449, 0.9046], ["Sn", 0.3332, 0.3616, 0.7529], ["Sn", 0.3991, 0.6705, 0.8774], ["O", 0.7668, 0.005, 0.8958], ["O", 0.592, 0.6973, 0.8952], ["O", 0.1766, 0.3237, 0.9646], ["O", 0.0236, 0.4584, 0.7161], ["O", 0.0236, 0.9927, 0.8934], ["Hf", 0.0073, 0.8654, 0.9314], ["O", 0.5559, 0.8176, 0.8472], ["O", 0.3224, 0.4641, 0.9004], ["N", 0.6678, 0.349, 0.9606]]}, "definitions": "The barrier for holes is the channel's valence edge less the insulator's, and that for electrons is the insulator's conduction edge less the channel's. By our own rule, the glass's valence edge passes over one filled level for every 20 anions, which in oxides usually puts it 0.2 to 0.7 eV under the highest, and with nitrogen can put it further. Its conduction edge passes over up to as many empty levels that are spread over fewer than ten atoms.", "run_times": ["r²SCAN and HSE06 on the channel's crystal (8 atoms): 8 s on 16 vCPUs (Intel Xeon).", "melt, quench and vibrations of the glass with PET-MAD, 6 runs (105 atoms): 1,561 to 1,660 s each on 4 vCPUs (AMD EPYC).", "r²SCAN relaxation of the glass in the DFT code, 6 runs (105 atoms): 185 to 897 s each on 16 vCPUs (AMD EPYC).", "levels of the glass in the DFT code, once with HSE06 and twice with dielectric-dependent PBE0, 6 runs (105 atoms): 459 to 906 s each on 16 vCPUs (AMD EPYC, Intel Xeon).", "melt and quench of the insulator on the channel with PET-MAD, 10 runs (275 atoms): 801 to 3,476 s each on 16 vCPUs (AMD EPYC, Intel Xeon).", "r²SCAN relaxation of the stack in the DFT code, 10 runs (371 atoms): 327 to 1,186 s each on 16 vCPUs (AMD EPYC, Intel Xeon)."]}